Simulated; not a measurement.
{"formula": "Eu3Al2Ge4", "space_group": "C2/m", "property": "Bader charges", "method": {"name": "r²SCAN, with Bader's analysis of the density", "program": "our DFT code", "known_error": "In our tests on over 100 crystals, our DFT code's and VASP's mean charges of an element differed by 0.01 e in the median, and by about 0.3 e at most, in perchlorates, where our DFT code's match a calculation with all the electrons."}, "notes": ["Sites are numbered by element in the order of the structure's list, and are given only where an element's atoms differ by 0.05 e or more.", "A Bader charge is not an oxidation state: in a salt it's usually smaller, and in an alloy it also counts how the atoms share the space.", "Our own script averages the atoms' charges, and gives any maximum of the density on a bond between two like atoms of a non-metal or metalloid to those atoms.", "Electrons between the atoms, as in an electride, count as an atom's unless the density has a maximum there.", "The remaining notes are on the crystal's structure and ground state.", "r²SCAN puts Eu's filled 4f levels too high, which narrows the gap of a compound of divalent Eu or closes it, and its volume can be 5% too small.", "r²SCAN can choose the wrong magnetic order in a metal."], "structure": {"cell": {"a": 12.123, "b": 4.167, "c": 8.741, "beta": 110.97}, "sites": [["Eu", "2a", 0, 0, 0], ["Eu", "4i", 0.3921, 0, 0.3142], ["Al", "4i", 0.2984, 0, 0.6508], ["Ge", "4i", 0.1008, 0, 0.3905], ["Ge", "4i", 0.2881, 0, 0.9447]], "relaxed_in": "r²SCAN", "starting_structure": "a calculated one from the Open Quantum Materials Database"}, "values": {"mean_charges_e": {"Eu": 1.25, "Al": 1.5, "Ge": -1.69}, "charges_of_unlike_sites_e": {"Eu1": 1.3, "Eu2": 1.22, "Ge1": -2.18, "Ge2": -1.19}, "mean_basin_volumes_Å3": {"Eu": 20.9, "Al": 10.3, "Ge": 30.7}}, "ground_state": {"method": "r²SCAN", "program": "our DFT code", "energy_above_hull_meV_per_atom": 5, "magnetic_order": "ferromagnetic"}, "run_times": {"this_property": ["Our DFT code, r²SCAN single point with Bader charges (9 atoms, 480 k-points, spin-polarised): 59 s on 16 vCPUs (AMD EPYC)."]}}